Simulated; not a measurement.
{"formula": "SrAg2Sb2", "space_group": "P4/nmm", "property": "relaxed structure and formation energy", "method": {"name": "r²SCAN+rVV10", "program": "dft"}, "notes": ["A learned potential took the relaxation's first steps, and DFT finished it. No distortion of lower symmetry was looked for, except any that an order of spins or orbitals brings, so the crystal may be unstable against one.", "The values with spin–orbit coupling rest on a further run, with no atom moved. All the others leave it out.", "The hull is built from a list of measured and predicted phases of these elements, in the same method. Most of those were relaxed by a learned potential and then loosely by DFT, which in a few left the potential's cell as it was.", "In our tests the cohesive energies of 22 transition metals missed by 0.4 eV per atom on average, and a compound carries its elements' errors in proportion.", "The states at the Fermi level are averaged over about 0.1 eV.", "A label such as Ag1 counts that element's sites, in the structure's order.", "The formation energy is relative to fcc Sr (ferromagnetic in r²SCAN+rVV10, unlike the real metal; the moments lower that metal by about 8 meV per Sr atom), fcc Ag and rhombohedral Sb.", "Our list of phases has no other structure of this formula, so none was compared."], "structure": {"origin_choice": 2, "cell": {"a": 4.648, "c": 11.905}, "sites": [["Sr", "2c", 0.25, 0.25, 0.2374], ["Ag", "2a", 0.75, 0.25, 0], ["Ag", "2c", 0.25, 0.25, 0.6398], ["Sb", "2b", 0.75, 0.25, 0.5], ["Sb", "2c", 0.25, 0.25, 0.8639]], "relaxed_in": "r²SCAN+rVV10", "before_relaxation": {"source": "a calculated one from the Alexandria database", "space_group": "P4/nmm", "origin_choice": 2, "cell": {"a": 4.702, "c": 12.096}, "sites": [["Sr", "2c", 0.25, 0.25, 0.2357], ["Ag", "2a", 0.75, 0.25, 0], ["Ag", "2c", 0.25, 0.25, 0.6407], ["Sb", "2b", 0.75, 0.25, 0.5], ["Sb", "2c", 0.25, 0.25, 0.8644]]}}, "values": {"formation_energy_eV_per_atom": -0.49, "energy_above_hull_meV_per_atom": 33, "cohesive_energy_eV_per_atom": 3.26, "band_gap_eV": 0.0, "states_at_fermi_level_per_eV_per_atom": 0.25, "unenhanced_sommerfeld_coefficient_mJ_per_K2_per_mol_of_atoms": 0.6, "density_g_per_cm3": 7.06, "volume_Å3_per_atom": 25.72, "magnetic_order": "none", "formation_energy_with_spin_orbit_eV_per_atom": -0.489, "band_gap_with_spin_orbit_eV": 0.0, "states_at_fermi_level_with_spin_orbit_per_eV_per_atom": 0.26, "dimensions_of_bonding": 3, "is_polar": false, "nearest_neighbours_Å": {"Ag–Sb": 2.67, "Sr–Sb": 3.5}, "neighbours": {"Sr": "8 Sb (4 at 3.50 and 4 at 3.90 Å) and 8 Ag (4 at 3.60 and 4 at 3.66 Å) [1 more Sb at 4.45 Å]", "Ag1": "4 Sb at 2.83 Å, 4 Ag at 3.29 Å and 4 Sr at 3.66 Å", "Ag2": "5 Sb (1 at 2.67 and 4 at 2.86 Å) and 4 Sr at 3.60 Å", "Sb1": "4 Ag at 2.86 Å, 4 Sb at 3.29 Å and 4 Sr at 3.90 Å [distorted cuboctahedron]", "Sb2": "5 Ag (1 at 2.67 and 4 at 2.83 Å) and 4 Sr at 3.50 Å"}, "lowest_mixture_of_other_formulas": [{"formula": "SrAgSb", "space_group": "P6_3/mmc", "share_of_atoms": 0.6, "formation_energy_eV_per_atom": -0.87, "structure_is_by_analogy": true}, {"formula": "Ag", "share_of_atoms": 0.2}, {"formula": "Sb", "share_of_atoms": 0.2}], "energy_above_that_mixture_meV_per_atom": 33}, "notes_on_the_results": {"notes": ["The relaxed crystal is itself among the listed phases, one built by analogy with a form of SrCu₂Sb₂.", "No lower state came from starting with parallel spins.", "Its electrons could fill whole bands, but these overlap the next by at least 1.22 eV."], "on_the_method": {"known_error": "On compounds with a large volume per atom in our tests, it missed measured formation enthalpies by 0.06 eV per atom and volumes by 1.7% on average. Its competing phases and elements may have used any of our builds. Put on one zero, their energies agreed within 0.13 meV per atom in nine of ten, but about one magnetic run in fifty ended in another state."}}, "run_times": {"relaxation_and_ground_state": ["The learned potential PET-MAD, first guess at the structure, which DFT may not use (10 atoms): 15 s on 4 vCPUs (AMD EPYC).", "r²SCAN+rVV10 single point, 5 runs (10 atoms): from 10 s (128 k-points, light settings) to 17 s (384 k-points) on 4 vCPUs (AMD EPYC), summing to 68 s.", "r²SCAN+rVV10 relaxation (10 atoms, 144 k-points, 5 steps): 7 s on 16 vCPUs (AMD EPYC).", "r²SCAN+rVV10 single point with band energies (10 atoms, 196 k-points, bands at 101 k-points): 11 s on 16 vCPUs (AMD EPYC).", "r²SCAN+rVV10 single point with density of states (10 atoms, 147 k-points, 1,176-point k-mesh for the density of states): 9 s on 16 vCPUs (AMD EPYC).", "r²SCAN+rVV10+SOC single point with density of states (10 atoms, 147 k-points, 1,176-point k-mesh for the density of states): 40 s on 16 vCPUs (AMD EPYC).", "Together these used 23 vCPU-minutes."]}}